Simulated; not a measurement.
{"material": "Ag(111) on LiGaO₂(010) (β-NaFeO₂ structure)", "family": "metal films on oxides and halides", "design": {"metal": "Ag(111)", "substrate": "LiGaO2(010)"}, "interface": "Ag(111) on LiGaO₂(010) (β-NaFeO₂ structure)", "metal_structure": "fcc", "model": "A clean film on a clean face, at 0 K. It is strained to a common cell with at least six of its atoms to a layer, and never to a smaller one or a multiple of that, even where the two lattices match, so it usually meets the face at many different sites. The work of adhesion is the work to part them, or twice the metal's surface energy if that is less. The contact angle follows from it by the Young–Dupré equation.", "method": "r²SCAN+rVV10 with PAW at 450 eV, in the DFT code. The learned potential PET-MAD searched for the face's reconstruction and the film's placing, and DFT relaxed the lowest that it found, with the ceramic's lower half held and the film's outer layers rigid. There is no dipole correction. Each material's crystal and surface energy, and an insulator's band edges, were calculated once beforehand, and aren't among this design's timed runs.", "check_against_measurements": {"summary": "The work of adhesion was compared with published wetting, mostly read at second hand (Harding 1970, Ogino 1973, Li 1992, Gladkikh 2015, and others). Nearly all is of liquid drops, whose works were divided by 0.78, the median ratio of the liquids' measured tensions to the calculated surface energies. On 46 pairs, changes were 0.73 J/m² off, against 0.84 for predicting none, but changes of substrate alone were no better than predicting none, and Fe, Co and Ni on silica came out about 1 J/m² too low. So the least change is supported only for a change of metal. A single contact angle, fitted to all pairs, does better, at 0.60. Pairs that reacted in the laboratory were left out, though some are allowed here, such as Ti on MgO. The angle was not scored, and the height and the barrier are unchecked. Three pairs that were found later, on Y₂O₃ and BaTiO₃, were missed by 0.4 to 0.6 J/m², and leave those figures nearly as they are. Only 16 of the listed crystals were compared, so the rest are unchecked, as are films of Sb, Bi and compounds.", "properties": {"work of adhesion": {"bar": "missed, with an error in a change of 0.73 J/m² where at most 0.45 was allowed, and 73% of signs right where 80% were needed", "least_change_taken_as_resolved": "0.8 J/m²"}}, "failed": {"a work of adhesion's change between two substrates": "an error in a change of 0.68 J/m², against a bar of 0.45 and 0.60 for predicting no change"}}, "known_limit": "The work to part is the strained film's, while the metal's surface energy is the unstrained one. The contact angle, the cap on the work of adhesion and any interface energy therefore mix the two, and may be biased where the strain changes the film's area by over 5%, as it does in this cell. The size of that bias wasn't calculated.", "work_of_adhesion_J_per_m2": 0.92, "work_to_part_J_per_m2": 0.92, "work_to_part_before_sides_relax_J_per_m2": 1.26, "work_to_part_by_PET_MAD_J_per_m2": 0.61, "given_back_as_sides_relax_J_per_m2": {"film": 0.04, "ceramic": 0.3}, "contact_angle_degrees": 105, "metal_surface_energy_J_per_m2": 1.24, "ceramic_surface_energy_mean_of_both_faces_J_per_m2": 1.57, "first_layer_above_highest_ceramic_atom_angstrom": 2.18, "first_layer_to_nearest_ceramic_atom": {"Ag–O": {"least_angstrom": 2.26, "mean_angstrom": 2.76, "film_atoms": 14, "film_atoms_near_the_least": 6, "near_means_within_angstrom": 0.35}, "Ag–Ga": {"least_angstrom": 2.58, "mean_angstrom": 3.04, "film_atoms": 14, "film_atoms_near_the_least": 6, "near_means_within_angstrom": 0.35}, "Ag–Li": {"least_angstrom": 2.79, "mean_angstrom": 3.22, "film_atoms": 14, "film_atoms_near_the_least": 8, "near_means_within_angstrom": 0.35}}, "in_the_top_angstrom_of_a_cell_of_the_bare_face": "2 O, 1 Li and 1 Ga", "area_angstrom2": 107.2, "film_principal_strains": [0.0654, -0.001], "angle_as_laid_between_film_shortest_in_plane_bond_and_face_shortest_repeat_degrees": 31.6, "k_mesh": [5, 1, 1], "electron_barrier_with_HSE06_edges_eV": 1.92, "ceramic_HSE06_gap_on_its_mesh_eV": 5.12, "barrier_range_over_the_middle_atoms_eV": 0.24, "barrier_definition": "The bulk's HSE06 conduction edge, lined up on the electrostatic potential at the slab's middle atoms, less the slab's r²SCAN+rVV10 Fermi level. The range is the span of those atoms' line-ups. That span is between single sites of a thin, relaxed slab, and isn't the mean's error. In 173 test designs the innermost atoms alone moved the mean by at most about 0.25 eV.", "bulk_HSE06_and_r2SCAN_edges_seconds_on_16_CPUs": 58, "crystals": ["LiGaO₂ is indexed in Pna21, with a = 5.373 Å, b = 6.331 Å, c = 4.986 Å, as DFT relaxed it. It started from the Crystallography Open Database's entry 1526802, which PET-MAD relaxed first."], "structure_relaxed_by_PET_MAD": {"cell_angstrom": [[4.986, 0.0, 0.0], [0.0, 21.492, 0.0], [0.0, 0.0, 31.486]], "elements": ["O", "O", "O", "O", "Ga", "Ga", "Ga", "Ga", "Li", "Li", "Li", "Li", "O", "O", "O", "O", "O", "O", "O", "O", "Li", "Li", "Li", "Li", "Ga", "Ga", "Ga", "Ga", "O", "O", "O", "O", "O", "O", "O", "O", "Ga", "Ga", "Ga", "Ga", "Li", "Li", "Li", "Li", "O", "O", "O", "O", "O", "O", "O", "O", "Li", "Li", "Li", "Li", "Ga", "Ga", "Ga", "Ga", "O", "O", "O", "O", "O", "O", "O", "O", "Ga", "Ga", "Ga", "Ga", "Li", "Li", "Li", "Li", "O", "O", "O", "O", "O", "O", "O", "O", "Li", "Li", "Li", "Li", "Ga", "Ga", "Ga", "Ga", "O", "O", "O", "O", "O", "O", "O", "O", "Ga", "Ga", "Ga", "Ga", "Li", "Li", "Li", "Li", "O", "O", "O", "O", "O", "O", "O", "O", "Li", "Li", "Li", "Li", "Ga", "Ga", "Ga", "Ga", "O", "O", "O", "O", "Ag", "Ag", "Ag", "Ag", "Ag", "Ag", "Ag", "Ag", "Ag", "Ag", "Ag", "Ag", "Ag", "Ag", "Ag", "Ag", "Ag", "Ag", "Ag", "Ag", "Ag", "Ag", "Ag", "Ag", "Ag", "Ag", "Ag", "Ag", "Ag", "Ag", "Ag", "Ag", "Ag", "Ag", "Ag", "Ag", "Ag", "Ag", "Ag", "Ag", "Ag", "Ag", "Ag", "Ag", "Ag", "Ag", "Ag", "Ag", "Ag", "Ag", "Ag", "Ag", "Ag", "Ag", "Ag", "Ag"], "positions_angstrom": [[0.648, 4.988, 5.5], [0.648, 10.361, 5.5], [0.648, 15.734, 5.5], [0.648, 21.107, 5.5], [4.931, 3.453, 5.855], [4.931, 8.826, 5.855], [4.931, 14.199, 5.855], [4.931, 19.572, 5.855], [2.472, 4.929, 5.558], [2.472, 10.302, 5.558], [2.472, 15.675, 5.558], [2.472, 21.048, 5.558], [3.184, 3.11, 5.654], [3.184, 8.482, 5.654], [3.184, 13.856, 5.654], [3.184, 19.229, 5.654], [0.677, 2.325, 7.083], [0.677, 7.698, 7.083], [0.677, 13.071, 7.083], [0.677, 18.444, 7.083], [0.06, 0.525, 7.061], [0.06, 5.898, 7.061], [0.06, 11.271, 7.061], [0.06, 16.644, 7.061], [2.525, 2.236, 7.132], [2.525, 7.609, 7.132], [2.525, 12.982, 7.132], [2.525, 18.355, 7.132], [3.082, 0.49, 7.204], [3.082, 5.863, 7.204], [3.082, 11.236, 7.204], [3.082, 16.609, 7.204], [3.078, 3.174, 8.642], [3.078, 8.547, 8.642], [3.078, 13.92, 8.642], [3.078, 19.293, 8.642], [2.52, 4.931, 8.702], [2.52, 10.304, 8.702], [2.52, 15.677, 8.702], [2.52, 21.05, 8.702], [0.051, 3.132, 8.771], [0.051, 8.505, 8.771], [0.051, 13.878, 8.771], [0.051, 19.251, 8.771], [0.669, 5.002, 8.779], [0.669, 10.375, 8.779], [0.669, 15.748, 8.779], [0.669, 21.121, 8.779], [3.165, 0.38, 10.229], [3.165, 5.753, 10.229], [3.165, 11.126, 10.229], [3.165, 16.499, 10.229], [2.543, 2.248, 10.294], [2.543, 7.621, 10.294], [2.543, 12.994, 10.294], [2.543, 18.367, 10.294], [0.029, 0.447, 10.305], [0.029, 5.82, 10.305], [0.029, 11.193, 10.305], [0.029, 16.566, 10.305], [0.58, 2.203, 10.372], [0.58, 7.576, 10.372], [0.58, 12.949, 10.372], [0.58, 18.322, 10.372], [0.571, 4.892, 11.82], [0.578, 10.268, 11.824], [0.577, 15.643, 11.824], [0.569, 21.013, 11.822], [0.026, 3.133, 11.876], [0.043, 8.505, 11.888], [0.047, 13.876, 11.891], [0.03, 19.25, 11.878], [2.539, 4.936, 11.873], [2.551, 10.314, 11.89], [2.55, 15.677, 11.888], [2.537, 21.044, 11.872], [3.16, 3.07, 11.95], [3.175, 8.439, 11.966], [3.18, 13.809, 11.967], [3.164, 19.186, 11.949], [0.654, 2.309, 13.412], [0.679, 7.68, 13.423], [0.689, 13.07, 13.432], [0.667, 18.446, 13.421], [0.028, 0.441, 13.466], [0.049, 5.811, 13.467], [0.074, 11.186, 13.496], [0.057, 16.561, 13.491], [2.504, 2.233, 13.448], [2.529, 7.613, 13.476], [2.541, 13.0, 13.492], [2.517, 18.363, 13.461], [3.048, 0.478, 13.547], [3.066, 5.846, 13.553], [3.081, 11.234, 13.574], [3.067, 16.609, 13.566], [3.062, 3.141, 14.971], [3.098, 8.523, 14.998], [3.108, 13.948, 14.993], [3.076, 19.319, 14.956], [2.521, 4.893, 15.034], [2.564, 10.283, 15.074], [2.548, 15.695, 15.091], [2.497, 21.052, 15.051], [0.025, 3.113, 15.123], [0.07, 8.467, 15.175], [0.08, 13.885, 15.176], [0.038, 19.285, 15.12], [0.673, 4.938, 15.164], [0.715, 10.307, 15.206], [0.699, 15.755, 15.235], [0.65, 21.148, 15.204], [3.136, 0.409, 16.571], [3.181, 5.73, 16.546], [3.239, 11.17, 16.551], [3.207, 16.611, 16.562], [2.414, 2.198, 16.477], [2.472, 7.521, 16.487], [2.53, 12.938, 16.48], [2.487, 18.37, 16.459], [4.968, 0.571, 16.657], [5.022, 5.812, 16.653], [5.087, 11.213, 16.695], [5.05, 16.711, 16.686], [0.579, 2.275, 16.812], [0.639, 7.507, 16.783], [0.698, 12.92, 16.736], [0.655, 18.423, 16.73], [8.353, 2.248, 19.138], [5.878, 0.65, 19.11], [8.289, 5.263, 18.962], [5.779, 3.804, 18.755], [8.362, 8.419, 19.102], [5.848, 6.857, 19.042], [8.299, 11.376, 19.011], [5.821, 9.912, 18.966], [8.365, 14.554, 19.031], [5.844, 13.035, 18.99], [8.324, 17.517, 19.071], [5.849, 15.985, 19.076], [8.36, 20.698, 18.948], [5.828, 19.175, 18.881], [5.137, 2.268, 21.336], [7.619, 0.676, 21.358], [5.1, 5.274, 21.241], [7.569, 3.798, 21.294], [5.119, 8.368, 21.352], [7.596, 6.818, 21.31], [5.085, 11.457, 21.297], [7.573, 9.919, 21.344], [5.098, 14.471, 21.351], [7.576, 12.967, 21.273], [5.108, 17.612, 21.314], [7.593, 16.039, 21.367], [5.099, 20.599, 21.298], [7.576, 19.13, 21.241], [6.849, 2.227, 23.633], [4.356, 0.692, 23.633], [6.849, 5.297, 23.633], [4.356, 3.762, 23.633], [6.849, 8.368, 23.633], [4.356, 6.832, 23.633], [6.849, 11.438, 23.633], [4.356, 9.903, 23.633], [6.849, 14.508, 23.633], [4.356, 12.973, 23.633], [6.849, 17.578, 23.633], [4.356, 16.043, 23.633], [6.849, 20.649, 23.633], [4.356, 19.114, 23.633], [8.511, 2.227, 25.986], [6.018, 0.692, 25.986], [8.511, 5.297, 25.986], [6.018, 3.762, 25.986], [8.511, 8.368, 25.986], [6.018, 6.832, 25.986], [8.511, 11.438, 25.986], [6.018, 9.903, 25.986], [8.511, 14.508, 25.986], [6.018, 12.973, 25.986], [8.511, 17.578, 25.986], [6.018, 16.043, 25.986], [8.511, 20.649, 25.986], [6.018, 19.114, 25.986]]}, "structure_relaxed_by_DFT": {"cell_angstrom": [[4.986, 0.0, 0.0], [0.0, 21.492, 0.0], [0.0, 0.0, 31.486]], "elements": ["O", "O", "O", "O", "Ga", "Ga", "Ga", "Ga", "Li", "Li", "Li", "Li", "O", "O", "O", "O", "O", "O", "O", "O", "Li", "Li", "Li", "Li", "Ga", "Ga", "Ga", "Ga", "O", "O", "O", "O", "O", "O", "O", "O", "Ga", "Ga", "Ga", "Ga", "Li", "Li", "Li", "Li", "O", "O", "O", "O", "O", "O", "O", "O", "Li", "Li", "Li", "Li", "Ga", "Ga", "Ga", "Ga", "O", "O", "O", "O", "O", "O", "O", "O", "Ga", "Ga", "Ga", "Ga", "Li", "Li", "Li", "Li", "O", "O", "O", "O", "O", "O", "O", "O", "Li", "Li", "Li", "Li", "Ga", "Ga", "Ga", "Ga", "O", "O", "O", "O", "O", "O", "O", "O", "Ga", "Ga", "Ga", "Ga", "Li", "Li", "Li", "Li", "O", "O", "O", "O", "O", "O", "O", "O", "Li", "Li", "Li", "Li", "Ga", "Ga", "Ga", "Ga", "O", "O", "O", "O", "Ag", "Ag", "Ag", "Ag", "Ag", "Ag", "Ag", "Ag", "Ag", "Ag", "Ag", "Ag", "Ag", "Ag", "Ag", "Ag", "Ag", "Ag", "Ag", "Ag", "Ag", "Ag", "Ag", "Ag", "Ag", "Ag", "Ag", "Ag", "Ag", "Ag", "Ag", "Ag", "Ag", "Ag", "Ag", "Ag", "Ag", "Ag", "Ag", "Ag", "Ag", "Ag", "Ag", "Ag", "Ag", "Ag", "Ag", "Ag", "Ag", "Ag", "Ag", "Ag", "Ag", "Ag", "Ag", "Ag"], "positions_angstrom": [[0.648, 4.988, 5.5], [0.648, 10.361, 5.5], [0.648, 15.734, 5.5], [0.648, 21.107, 5.5], [4.931, 3.453, 5.855], [4.931, 8.826, 5.855], [4.931, 14.199, 5.855], [4.931, 19.572, 5.855], [2.472, 4.929, 5.558], [2.472, 10.302, 5.558], [2.472, 15.675, 5.558], [2.472, 21.048, 5.558], [3.184, 3.11, 5.654], [3.184, 8.482, 5.654], [3.184, 13.856, 5.654], [3.184, 19.229, 5.654], [0.677, 2.325, 7.083], [0.677, 7.698, 7.083], [0.677, 13.071, 7.083], [0.677, 18.444, 7.083], [0.06, 0.525, 7.061], [0.06, 5.898, 7.061], [0.06, 11.271, 7.061], [0.06, 16.644, 7.061], [2.525, 2.236, 7.132], [2.525, 7.609, 7.132], [2.525, 12.982, 7.132], [2.525, 18.355, 7.132], [3.082, 0.49, 7.204], [3.082, 5.863, 7.204], [3.082, 11.236, 7.204], [3.082, 16.609, 7.204], [3.078, 3.174, 8.642], [3.078, 8.547, 8.642], [3.078, 13.92, 8.642], [3.078, 19.293, 8.642], [2.52, 4.931, 8.702], [2.52, 10.304, 8.702], [2.52, 15.677, 8.702], [2.52, 21.05, 8.702], [0.051, 3.132, 8.771], [0.051, 8.505, 8.771], [0.051, 13.878, 8.771], [0.051, 19.251, 8.771], [0.669, 5.002, 8.779], [0.669, 10.375, 8.779], [0.669, 15.748, 8.779], [0.669, 21.121, 8.779], [3.165, 0.38, 10.229], [3.165, 5.753, 10.229], [3.165, 11.126, 10.229], [3.165, 16.499, 10.229], [2.543, 2.248, 10.294], [2.543, 7.621, 10.294], [2.543, 12.994, 10.294], [2.543, 18.367, 10.294], [0.029, 0.447, 10.305], [0.029, 5.82, 10.305], [0.029, 11.193, 10.305], [0.029, 16.566, 10.305], [0.58, 2.203, 10.372], [0.58, 7.576, 10.372], [0.58, 12.949, 10.372], [0.58, 18.322, 10.372], [0.575, 4.887, 11.81], [0.582, 10.264, 11.812], [0.579, 15.64, 11.815], [0.572, 21.011, 11.813], [0.021, 3.133, 11.877], [0.036, 8.506, 11.887], [0.04, 13.878, 11.889], [0.025, 19.251, 11.88], [2.538, 4.933, 11.874], [2.549, 10.312, 11.89], [2.548, 15.679, 11.891], [2.537, 21.044, 11.878], [3.156, 3.066, 11.936], [3.171, 8.436, 11.948], [3.174, 13.808, 11.95], [3.161, 19.184, 11.938], [0.655, 2.301, 13.396], [0.678, 7.67, 13.403], [0.686, 13.06, 13.411], [0.665, 18.445, 13.41], [0.028, 0.432, 13.477], [0.048, 5.806, 13.468], [0.07, 11.18, 13.497], [0.052, 16.559, 13.496], [2.504, 2.224, 13.438], [2.528, 7.606, 13.462], [2.537, 12.989, 13.476], [2.515, 18.363, 13.458], [3.048, 0.472, 13.531], [3.066, 5.842, 13.529], [3.08, 11.227, 13.546], [3.064, 16.61, 13.545], [3.071, 3.147, 14.941], [3.105, 8.525, 14.964], [3.11, 13.946, 14.958], [3.076, 19.323, 14.942], [2.518, 4.893, 15.018], [2.558, 10.281, 15.055], [2.535, 15.688, 15.07], [2.494, 21.057, 15.051], [0.031, 3.11, 15.109], [0.073, 8.464, 15.151], [0.08, 13.876, 15.151], [0.041, 19.284, 15.126], [0.672, 4.936, 15.138], [0.712, 10.304, 15.171], [0.689, 15.745, 15.197], [0.65, 21.153, 15.193], [3.146, 0.429, 16.546], [3.184, 5.746, 16.51], [3.241, 11.176, 16.511], [3.2, 16.587, 16.538], [2.428, 2.209, 16.443], [2.491, 7.533, 16.454], [2.544, 12.941, 16.445], [2.488, 18.353, 16.43], [4.984, 0.568, 16.67], [5.028, 5.807, 16.634], [5.093, 11.193, 16.681], [5.046, 16.668, 16.679], [0.594, 2.287, 16.776], [0.654, 7.504, 16.731], [0.704, 12.905, 16.678], [0.654, 18.385, 16.697], [8.368, 2.232, 19.07], [5.917, 0.634, 19.072], [8.298, 5.247, 18.913], [5.788, 3.784, 18.688], [8.36, 8.418, 19.057], [5.864, 6.865, 18.997], [8.308, 11.371, 18.961], [5.826, 9.896, 18.91], [8.381, 14.572, 18.972], [5.846, 13.059, 18.924], [8.353, 17.527, 19.013], [5.878, 15.996, 19.036], [8.394, 20.691, 18.881], [5.842, 19.17, 18.823], [5.142, 2.254, 21.26], [7.629, 0.68, 21.285], [5.104, 5.258, 21.156], [7.569, 3.773, 21.222], [5.122, 8.368, 21.28], [7.61, 6.816, 21.244], [5.094, 11.462, 21.205], [7.569, 9.916, 21.274], [5.104, 14.472, 21.275], [7.59, 12.972, 21.197], [5.116, 17.609, 21.243], [7.596, 16.042, 21.292], [5.098, 20.587, 21.226], [7.582, 19.125, 21.172], [6.848, 2.224, 23.533], [4.355, 0.689, 23.533], [6.848, 5.295, 23.533], [4.355, 3.76, 23.533], [6.848, 8.365, 23.533], [4.355, 6.83, 23.533], [6.848, 11.435, 23.533], [4.355, 9.9, 23.533], [6.848, 14.506, 23.533], [4.355, 12.97, 23.533], [6.848, 17.576, 23.533], [4.355, 16.041, 23.533], [6.848, 20.646, 23.533], [4.355, 19.111, 23.533], [8.51, 2.224, 25.886], [6.017, 0.689, 25.886], [8.51, 5.295, 25.886], [6.017, 3.76, 25.886], [8.51, 8.365, 25.886], [6.017, 6.83, 25.886], [8.51, 11.435, 25.886], [6.017, 9.9, 25.886], [8.51, 14.506, 25.886], [6.017, 12.97, 25.886], [8.51, 17.576, 25.886], [6.017, 16.041, 25.886], [8.51, 20.646, 25.886], [6.017, 19.111, 25.886]]}, "run_times": ["search of a film's placings with PET-MAD (184 atoms): 126 s on 16 vCPUs (AMD EPYC).", "r²SCAN+rVV10 relaxation of a slab, 5 runs (56 to 184 atoms): 29 to 402 s each on 16 vCPUs (AMD EPYC, Intel Xeon).", "r²SCAN+rVV10 levels of a slab (184 atoms): 157 s on 16 vCPUs (AMD EPYC)."]}